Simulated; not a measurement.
{"material": "amorphous Ge₂₃Se₆₈Te₉", "nominal_atomic_percent": {"Ge": 23.0, "Se": 68.0, "Te": 9.0}, "how_its_cells_were_made": "A learned potential (a NEP) cooled 6 melts of about 100 atoms (starting temperature 1200 K) at 0.7 K/ps, under 0.3 GPa, and another, PET-MAD, annealed them. VASP, in r²SCAN+rVV10 without spin, then relaxed each glass's atoms and volume at 0 K. The melts were cooled under a load, which was chosen to bring six trial glasses near their measured densities. So fast a quench leaves more disorder than a real glass has, and the composition may really crystallise or unmix.", "cell": "Number 2 of 6. One cell's values scatter about the glass's.", "atoms_in_the_cell": {"Ge": 23, "Se": 68, "Te": 9}, "structure": {"method": "A learned potential's quench, last relaxed in r²SCAN+rVV10 by our DFT code.", "cubic_cell_side_angstrom": 14.7, "positions_angstrom": {"Ge": [[12.69, 4.73, 7.35], [12.06, 8.33, 2.71], [14.68, 5.16, 14.3], [8.23, 2.32, 11.02], [3.61, 4.0, 9.42], [8.72, 14.24, 8.78], [11.42, 13.92, 0.42], [2.01, 10.94, 13.39], [4.8, 0.18, 2.77], [7.91, 0.33, 1.25], [6.74, 8.6, 4.43], [5.27, 0.51, 9.35], [11.29, 9.46, 10.67], [12.03, 5.02, 1.81], [5.47, 5.86, 2.69], [3.91, 3.61, 3.94], [1.85, 4.81, 11.81], [8.87, 6.57, 2.27], [13.67, 8.55, 8.31], [14.27, 10.25, 3.53], [9.18, 12.13, 14.25], [10.02, 5.33, 9.84], [14.35, 13.58, 12.92]], "Se": [[0.35, 13.52, 8.36], [12.12, 11.42, 9.63], [1.24, 9.31, 8.52], [12.89, 14.5, 11.27], [4.65, 0.99, 0.52], [8.89, 2.89, 13.23], [10.27, 6.1, 12.07], [1.55, 6.63, 13.32], [11.09, 9.56, 13.03], [9.76, 4.42, 1.88], [7.05, 0.19, 3.48], [5.15, 5.02, 7.94], [9.98, 1.12, 10.0], [14.4, 3.06, 7.14], [7.29, 10.67, 3.41], [10.96, 4.32, 5.69], [7.1, 13.1, 0.07], [10.92, 3.89, 12.62], [12.64, 6.31, 14.6], [6.65, 9.44, 6.68], [2.59, 9.86, 0.75], [8.27, 12.61, 10.45], [3.31, 1.34, 4.23], [9.83, 7.1, 8.26], [6.18, 4.23, 4.28], [8.47, 6.95, 4.57], [4.1, 4.03, 11.75], [9.16, 8.71, 9.83], [10.69, 11.87, 1.38], [1.83, 14.37, 12.34], [6.64, 2.21, 0.41], [12.6, 6.27, 3.72], [5.48, 7.0, 9.17], [12.03, 4.08, 9.5], [6.94, 6.38, 0.92], [14.4, 11.2, 12.88], [13.94, 9.07, 1.48], [0.82, 14.58, 6.32], [13.72, 14.44, 0.37], [3.04, 9.79, 11.56], [0.11, 12.54, 3.32], [3.9, 12.67, 2.69], [2.58, 4.96, 5.39], [6.85, 0.42, 7.59], [10.42, 13.71, 7.19], [4.62, 7.8, 3.75], [12.19, 10.28, 7.55], [10.21, 0.91, 1.63], [2.91, 13.03, 13.99], [10.45, 13.68, 12.96], [10.08, 8.38, 1.38], [6.2, 1.17, 11.43], [12.09, 9.94, 4.46], [3.39, 1.79, 8.52], [12.68, 13.35, 3.86], [13.91, 6.75, 6.78], [3.69, 4.6, 1.74], [4.47, 8.57, 0.1], [1.57, 5.22, 9.49], [8.79, 10.07, 13.13], [4.68, 8.64, 7.71], [0.63, 4.1, 1.67], [7.93, 4.23, 9.65], [9.73, 0.65, 5.61], [12.97, 7.8, 10.44], [9.5, 2.75, 6.67], [13.23, 2.99, 1.68], [1.41, 9.2, 4.59]], "Te": [[0.05, 3.16, 12.67], [0.01, 0.89, 9.88], [6.3, 11.35, 9.52], [0.38, 3.82, 4.79], [4.1, 12.98, 10.0], [13.33, 0.69, 5.39], [5.2, 11.6, 4.59], [5.31, 9.76, 12.7], [1.52, 10.85, 6.54]]}}, "density": {"method": "The volume that VASP's r²SCAN+rVV10 gave after the learned potential's quench.", "known_error": "It was about 4% under the measured density in 32 chalcogenide glasses and films.", "g_per_cm3": 4.28}, "thermal_conductivity": {"method": "Calculated by the harmonic theory of Allen and Feldman, in r²SCAN+rVV10 without spin, by our plane-wave PAW DFT code. That relaxed the cell's atoms again at its volume, to 0.003 eV/Å, and found its force constants by perturbation theory, at 300 eV and Γ. They were interpolated to 4×4×4 wavevectors, with the long-ranged forces of the Born charges. A mode's diffusivity sums its couplings to the others by the heat flux, and we gave that sum's delta function a Gaussian's standard deviation of 0.37 meV, which is four spacings of the lower half of the modes. The modes have Bose–Einstein statistics, and the structure is frozen at every temperature. Anharmonicity, the long free paths of sound waves, any electrons' heat and a film's interfaces are left out.", "known_error": "It usually reads low, and it failed its check on changes. For about 35 chalcogenide glasses and films at room temperature, it gave a median of about 0.75 of the measured value, and 0.6 to 1.15 for eight in ten. Most bulk selenides read about 0.7, as did Ge₂Sb₂Te₅, the best-measured film, while one laboratory's films and two Te-rich glasses mostly read high. It followed the changes among bulk Ge–Ga–Se glasses, but among like tellurides it did worse than assuming none. Other temperatures are unchecked, and many such glasses soften or crystallise below 600 K.", "at_300_k_w_per_m_k": 0.122, "along_x_y_and_z_at_300_k_w_per_m_k": [0.121, 0.131, 0.114], "by_temperature_w_per_m_k": {"100 K": 0.11, "150 K": 0.117, "200 K": 0.12, "250 K": 0.121, "300 K": 0.122, "400 K": 0.123, "500 K": 0.123, "600 K": 0.124}}, "dielectric_response": {"method": "Perturbation theory in r²SCAN+rVV10 by our DFT code, on one shifted k-point, with the ions' part from the harmonic modes at Γ. One soft mode can dominate that part in a cell.", "known_error": "These weren't checked against measurements, and defect levels in a quenched cell's gap can inflate them. In 99 chalcogenide cells the electronic constant was a median 6% above that of a method in VASP, and the static one 9%.", "electronic_dielectric_constant": 6.69, "static_dielectric_constant": 8.55, "mean_born_charges_e": {"Ge": 2.37, "Se": -0.86, "Te": 0.49}}, "run_times": ["r²SCAN+rVV10 relaxation, perturbation theory with a field and Allen–Feldman sums in our DFT code (100 atoms): 1,193 s on 16 vCPUs (AMD EPYC)."]}